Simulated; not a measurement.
{"formula": "ScNbSi2O8", "space_group": "I-4m2", "property": "relaxed structure and formation energy", "method": {"name": "r²SCAN", "program": "dft", "known_error": "On oxides and halides in our tests, it missed measured formation enthalpies by 0.07 eV per atom and volumes by 1% on average. Its competing phases and elements may have used any of our builds. Put on one zero, their energies agreed within 0.13 meV per atom in nine of ten, but about one magnetic run in fifty ended in another state."}, "notes": ["A learned potential took the relaxation's first steps, and DFT finished it. No distortion of lower symmetry was looked for, except any that an order of spins or orbitals brings, so the crystal may be unstable against one.", "The hull is built from a list of measured and predicted phases of these elements, in the same method. Most of those were relaxed by a learned potential and then loosely by DFT, which in a few left the potential's cell as it was.", "In our tests the cohesive energies of 22 transition metals missed by 0.4 eV per atom on average, and a compound carries its elements' errors in proportion.", "A label such as Si1 counts that element's sites, in the structure's order.", "Our list of phases has no other structure of this formula, so none was compared.", "In a wide-gap oxide of Ti, V, Nb, Ta, Mo or W, the gap in r²SCAN is typically 0 to 15% below the measured edge of absorption, by our tests."], "values": {"formation_energy_eV_per_atom": -3.147, "energy_above_hull_meV_per_atom": 44, "cohesive_energy_eV_per_atom": 6.69, "band_gap_eV": 3.35, "gap_is_direct": false, "least_direct_gap_eV": 3.51, "density_g_per_cm3": 4.29, "volume_Å3_per_atom": 10.38, "magnetic_order": "none", "dimensions_of_bonding": 3, "is_polar": false, "nearest_neighbours_Å": {"Si–O": 1.62, "Nb–O": 2.04, "Sc–O": 2.1}, "neighbours": {"Sc": "8 O (4 at 2.10 and 4 at 2.29 Å)", "Nb": "8 O (4 at 2.04 and 4 at 2.19 Å) [distorted NbO₈ triangular dodecahedron]", "Si1": "4 O at 1.62 Å [SiO₄ tetrahedron, angles 101 to 114°]", "Si2": "4 O at 1.62 Å [SiO₄ tetrahedron, angles 93 to 118°]", "O1": "1 Si at 1.62 Å, 1 Nb at 2.04 Å and 1 Sc at 2.29 Å", "O2": "1 Si at 1.62 Å, 1 Sc at 2.10 Å and 1 Nb at 2.19 Å"}, "shortest_distances_of_other_pairs_Å": {"Sc–Si": 2.96, "Nb–Si": 2.96, "Sc–Nb": 3.57, "Si–Si": 3.57}, "lowest_mixture_of_other_formulas": [{"formula": "SiO2", "space_group": "P3_221", "share_of_atoms": 0.5, "formation_energy_eV_per_atom": -3.021, "structure_is_from": "the Materials Project"}, {"formula": "ScNbO4", "space_group": "P2/c", "share_of_atoms": 0.5, "formation_energy_eV_per_atom": -3.36, "structure_is_from": "the Materials Project"}], "energy_above_that_mixture_meV_per_atom": 44}, "structure": {"cell": {"a": 6.491, "c": 5.913}, "sites": [["Sc", "2a", 0, 0, 0], ["Nb", "2c", 0, 0.5, 0.25], ["Si", "2b", 0, 0, 0.5], ["Si", "2d", 0, 0.5, 0.75], ["O", "8i", 0.1924, 0, 0.6754], ["O", "8i", 0.3184, 0, 0.0621]], "relaxed_in": "r²SCAN", "before_relaxation": {"source": "a calculated one from the Alexandria database", "space_group": "I-4m2", "cell": {"a": 6.571, "c": 5.969}, "sites": [["Sc", "2a", 0, 0, 0], ["Nb", "2c", 0, 0.5, 0.25], ["Si", "2b", 0, 0, 0.5], ["Si", "2d", 0, 0.5, 0.75], ["O", "8i", 0.191, 0, 0.6767], ["O", "8i", 0.3186, 0, 0.0619]]}}, "notes_on_the_results": {"notes": ["Through its 8 O, Sc shares edges with 4 Nb and 2 Si, and corners with 4 Si. Through its 8 O, Nb shares edges with 4 Sc and 2 Si, and corners with 4 Si. Through its 4 O, Si1 shares edges with 2 Sc, and corners with 4 Nb. Through its 4 O, Si2 shares edges with 2 Nb, and corners with 4 Sc.", "The formation energy is relative to hcp Sc (ferromagnetic in r²SCAN, unlike the real metal; the moments lower that metal by about 40 meV per Sc atom), bcc Nb, diamond Si and O₂ molecules.", "No moments survive from a start with parallel spins.", "The band gap is indirect, from Γ to the zone-boundary point k = (0.5, 0.5, 0). The least direct gap lies at Γ. Here k is in the reciprocal axes of the conventional cell."]}, "run_times": {"relaxation_and_ground_state": ["The learned potential PET-MAD, first guess at the structure, which DFT may not use (12 atoms): 11 s on 4 vCPUs (AMD EPYC).", "r²SCAN single point, 2 runs (12 atoms): 7 s (72 k-points, spin-polarised) and 13 s (7×7×7 k-mesh) on 4 vCPUs (AMD EPYC).", "r²SCAN relaxation (12 atoms, 72 k-points, 6 steps): 9 s on 4 vCPUs (AMD EPYC).", "r²SCAN single point with band energies, 3 runs (12 atoms, 72 k-points): from 7 s (bands at 17 k-points) to 11 s (bands at 60 k-points) on 4 vCPUs (AMD EPYC), summing to 25 s.", "Together these used 4.3 vCPU-minutes."]}}